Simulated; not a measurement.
{"formula": "Ag8Zn2In", "space_group": "C2/m", "property": "orbital make-up of the electronic states", "method": {"name": "r²SCAN, with Löwdin's projections of the states", "program": "our DFT code", "known_error": "In our tests on 61 crystals, our DFT code and VASP agreed within 0.05 eV on a centre and 1 point on a share nine times in ten, but another choice of orbitals often changes a share by 10 to 60% of itself, and typically moves a centre by 0.1 eV, or by 0.3 for an early metal's d and 0.7 for a metal's p."}, "notes": ["Our DFT code projects the states on free atoms' orbitals, made orthogonal by Löwdin's method, and our own script averages over energy, so counts and shares are approximate.", "A shell's centre is the mean energy of the middle 80% of its filled states, over all its element's atoms, and its marks are the means around their 10% and 90% points. Its count includes its share of the bonds, so a formally empty shell has one too.", "In our tests against measurement (in arXiv:1505.05245 and arXiv:2007.11150), r²SCAN put the d states of Zn and Cd 1.6 to 3.2 eV too high.", "Energies are from the Fermi level, and states are counted down to −12 eV, or −17 for Zn 3d, In 5s and In 5p. A shell may have gaps between its marks, so its centre is a mean and needn't be a level. Weight in a distant band can pull a mark far out, and the centre too.", "Densities of states are of both spins, and are converged to about 5%, except beside narrow peaks and in dips. Those at the Fermi level are averaged over about 0.1 eV, so beside a steep edge they take in its tail.", "These states are calculated without spin–orbit coupling, which would split In 5p."], "caution": "Some of these results are doubtful; see the notes after them.", "values": {"filled_shells": {"Ag 4d": {"electrons_per_atom": 9.9, "centre_eV": -5.07, "lower_mark_eV": -6.3, "upper_mark_eV": -3.9}, "Zn 3d": {"electrons_per_atom": 10.0, "centre_eV": -7.72, "lower_mark_eV": -7.9, "upper_mark_eV": -7.0}, "In 5s": {"electrons_per_atom": 1.5, "centre_eV": -5.86, "lower_mark_eV": -8.5, "upper_mark_eV": -1.1}, "In 5p": {"electrons_per_atom": 2.7, "centre_eV": -3.31, "lower_mark_eV": -6.5, "upper_mark_eV": -0.5}}, "states_at_the_fermi_level_per_eV_per_atom": 0.25, "mean_states_per_eV_per_atom_in_ranges_from_the_fermi_level": {"−1.5 to 0 eV": 0.27, "−0.3 to 0 eV": 0.26, "0 to 0.3 eV": 0.25, "0 to 1.5 eV": 0.24}, "shares_at_the_fermi_level_percent": {"In 5p": 18, "Ag 4d": 11, "In 5s": 4, "the rest": 67}, "states_at_the_fermi_level_per_eV_per_atom_of_its_element": {"Ag 4d": 0.038, "Zn 3d": 0.004, "In 5s": 0.11, "In 5p": 0.51}}, "structure": {"cell": {"a": 14.619, "b": 4.106, "c": 6.561, "beta": 107.3}, "sites": [["Ag", "4i", 0.0989, 0, 0.4635], ["Ag", "4i", 0.1826, 0, 0.9197], ["Ag", "4i", 0.3534, 0, 0.7932], ["Ag", "4i", 0.453, 0, 0.2756], ["Zn", "4i", 0.2768, 0, 0.3559], ["In", "2a", 0, 0, 0]], "relaxed_in": "r²SCAN", "starting_structure": "a calculated one from the Alexandria database"}, "ground_state": {"method": "r²SCAN", "program": "our DFT code", "energy_above_hull_meV_per_atom": 13, "magnetic_order": "none"}, "notes_on_the_results": {"notes": ["Within 1.5 eV of the Fermi level the density of states, per eV and atom and averaged over about 0.1 eV, is highest (0.30) at −1.25 eV. Within 1.5 eV of the Fermi level it is lowest (0.22) at +1.40 eV.", "The rest of the states lies in shells that aren't named, such as most elements' outer s, or in no orbital, as between the atoms. At the Fermi level it is so large that the named shells are a poor description. Most metals' empty p shells aren't projected on, so their neighbours' counts and shares take in part of that weight."]}, "run_times": {"this_property": ["Our DFT code, r²SCAN single point with density of states (11 atoms, 486 k-points, 3,179-point k-mesh for the density of states): 92 s on 16 vCPUs (AMD EPYC)."]}}